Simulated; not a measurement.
{"formula": "Ta2Co2Zn", "space_group": "P4/mbm", "property": "plasma frequency and Fermi velocity", "method": {"name": "r²SCAN", "program": "The DFT code and BoltzTraP2 26.3.1", "known_error": "In our tests on 28 metals, its plasma frequencies missed the measured ones by 13% in the median and were mostly too high, most of all in the magnets Fe and FeSn, at 1.7 and 2.6 times the measured."}, "notes": ["BoltzTraP2 interpolated the bands from 4400 irreducible k-points. The sums over the Fermi surface are at 300 K, without spin–orbit coupling. The plasma frequency is Drude's, unscreened. All electrons are taken to have one mean free path λ, which isn't calculated. Correlations that make electrons heavier are left out.", "These are the figures of the magnetic order that is given, and can change much with that order.", "The remaining notes are on the crystal's structure and ground state.", "r²SCAN puts the magnetic metals Cr, Fe and Co too low in energy beside many of their compounds, so one that has been made can seem unstable, most of all where that element is among its competing phases.", "r²SCAN can give a metal moments that are too large, or that the real one lacks, and can choose the wrong order."], "values": {"plasma_frequency_eV": 2.87, "rms_fermi_velocity_1e5_m_per_s": 3.51, "resistivity_times_mean_free_path_1e-16_ohm_m2": 22.3, "lowest_plasma_frequency_eV": 2.47, "highest_plasma_frequency_eV": 3.53, "resistivity_times_mean_free_path_along_best_axis_1e-16_ohm_m2": 15.3, "resistivity_times_mean_free_path_along_worst_axis_1e-16_ohm_m2": 28.9}, "structure": {"cell": {"a": 6.897, "c": 2.988}, "sites": [["Ta", "4g", 0.1695, 0.6695, 0], ["Co", "4h", 0.371, 0.871, 0.5], ["Zn", "2b", 0, 0, 0.5]], "relaxed_in": "r²SCAN", "starting_structure": "a calculated one from the Alexandria database"}, "ground_state": {"method": "r²SCAN", "program": "dft", "energy_above_hull_meV_per_atom": 107, "magnetic_order": "antiferromagnetic"}, "notes_on_the_results": {"notes": ["The plasma frequency is 2.47 eV in the ab plane and 3.53 along c, with a root mean square of 2.87. On their own k-mesh, these sums have 0.36 states per eV and atom at the Fermi level.", "The resistivity times λ is 28.9 × 10⁻¹⁶ Ω m² in the ab plane and 15.3 along c, with a harmonic mean of 22.3."]}, "run_times": {"this_property": ["r²SCAN single point with band energies, 17 runs (10 atoms, 600 k-points, spin-polarised): from 19 s (bands at 320 k-points) to 84 s (bands at 556 k-points) on 16 vCPUs, summing to 14 min.", "BoltzTraP2, band interpolation and Boltzmann transport, 4 runs (10 atoms, 12 bands): from 3 s (99 irreducible k-points) to 19 s (1,668 irreducible k-points) on 4 vCPUs (AMD EPYC), summing to 34 s.", "BoltzTraP2, band interpolation and Boltzmann transport (10 atoms, 12 bands, 4,400 irreducible k-points): 65 s on 32 vCPUs (Intel Xeon).", "Together these used 4.3 vCPU-hours."]}}